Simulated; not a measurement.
{"formula": "SrAg3Au8", "space_group": "R3m", "property": "optical response and colour of a metal", "method": {"name": "r²SCAN", "program": "dft", "known_error": "In our tests on 21 metals, its reflectance near 633 nm missed the measured one by 4 percentage points in the median, but by 19 to 28 in copper, TiN and AuAl₂, and in an earlier test by 38 in VN."}, "notes": ["The spectrum is that of independent particles, without local fields or spin–orbit coupling. The free electrons' damping isn't calculated, but taken as 0.1 eV. The transitions between bands are smeared by 0.1 eV, and their lifetimes, which would smooth peaks and dips, are left out.", "A reflectance is a flat surface's at normal incidence, and the colour is that of its mirror reflection in daylight. They and ε are means over polarisations. The film is free-standing and has that mean ε, and the sunlight is AM1.5G. The sphere is far smaller than the wavelength, and a value for a range is a mean over photon energy.", "r²SCAN puts the filled d bands of Ag and Au too high, so any transitions from them begin too low, in a true metal by some tenths of an eV.", "The lowest plasmon is taken as the first energy at which ε₁ rises through zero with an ε₂ under 2, or under 5 if that zero is sharp."], "structure": {"cell": {"a": 5.517, "c": 27.197}, "sites": [["Sr", "3a", 0, 0, 0], ["Ag", "3a", 0, 0, 0.1309], ["Ag", "3a", 0, 0, 0.4962], ["Ag", "3a", 0, 0, 0.6047], ["Au", "3a", 0, 0, 0.3128], ["Au", "3a", 0, 0, 0.8132], ["Au", "9b", 0.166, 0.834, 0.3987], ["Au", "9b", 0.1676, 0.8324, 0.8946]], "relaxed_in": "r²SCAN", "starting_structure": "a calculated one from the Alexandria database"}, "values": {"unscreened_plasma_energy_of_free_electrons_eV": 4.76, "least_unscreened_plasma_energy_over_polarisations_eV": 4.32, "polarisation_of_plasmon_and_onset": "across c", "lowest_plasmon_eV": null, "interband_onset_eV": null, "reflectance_percent": {"450 nm": 53, "550 nm": 55, "633 nm": 69, "650 nm": 71}, "permittivity_at_633_nm": {"ε1": -11, "ε2": 10}, "interband_ε2": {"0.5 eV": 93, "0.75 eV": 46, "1 eV": 35, "1.25 eV": 34, "1.5 eV": 25, "2 eV": 9.5, "3 eV": 7.7, "5 eV": 4.2}, "plasmonic_quality_−ε1/ε2_at_633_nm": 1.0, "colour_CIELAB": {"L*": 80, "a*": 7, "b*": 5, "C*": 9}, "sunlight_absorbed_by_an_opaque_piece_percent": 34, "daylight_through_a_10_nm_film_percent": 38, "width_of_hyperbolic_range_eV": 0.0, "absorption_of_a_small_sphere_in_water_um2_per_um3": {"400 to 700 nm": 26, "700 to 1350 nm": 4.1}, "mean_interband_ε2_from_800_to_2500_nm": 42}, "ground_state": {"method": "r²SCAN", "program": "dft", "energy_above_hull_meV_per_atom": 64, "magnetic_order": "none"}, "notes_on_the_results": {"notes": ["The free electrons' plasma energy is 4.76 eV (5.0 across c and 4.3 along c). The plasmon is given for light polarised across c, where the crystal conducts best. That polarisation's ε₁ first rises through zero at 5.66 eV, but with an ε₂ of 3.6 that is too damped to count as a plasmon. With such a loss a zero counts only if its width is under a fifth of its energy, and this one's width is more than that energy. That polarisation has no plasmon up to 23 eV.", "Up to 8 eV, the mean ε₂ of the transitions between bands has a local peak of 92 at 0.4 eV. For light polarised across c, the ε₂ of the transitions between bands is already over 1 at 0.3 eV, the lowest energy that is looked at, so no onset is given.", "The absorption of a small sphere of it in water has no strong, clear peak between 0.5 and 5 eV, but rises to 99 μm² per μm³ by 5 eV. The sphere's plasmon needs ε₁ near −3.5 and a small ε₂.", "From 5.67 eV to 5.74 eV, ε₁ is negative for one polarisation and positive for another. But to count as hyperbolic it has to be larger in size than ε₂ in both, and no such range is 0.05 eV wide. Within that stretch it comes nearest at 5.72 eV, where ε is 0.01 + 3.6i across c and −0.14 + 3.4i along c."]}, "run_times": {"this_property": ["r²SCAN single point with independent-particle optics (12 atoms, 256 k-points, 185 bands, k·p interpolation between the k-points): 1.8 min on 4 vCPUs (AMD EPYC)."]}}